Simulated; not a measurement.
{"material": "ZrO2 with Ba on 6.25% of the cation sites and Mo on 6.25% of the cation sites, stress-free", "wanted": "its permittivity, stiffness and piezoelectric constants", "series": ["Fluorite oxides with 2 Ba on cation sites and 2 Mo on cation sites, in a cell of 32 formula units, stress-free: the host changes", "ZrO2 with 2 X on cation sites and 2 Mo on cation sites, in a cell of 32 formula units, stress-free: the element X changes", "ZrO2 with n Ba on cation sites and n Mo on cation sites, in a cell of 32 formula units, stress-free: the number n changes"], "method": "Plane-wave PAW DFT in our DFT code, at 0 K, in a neutral periodic cell of 32 formula units, Zr28Ba2Mo2O64, with a smooth cutoff centred at 570 eV (510 in HSE06). Structures were searched with the learned potential PET-MAD, and relaxed on the forces of r²SCAN+rVV10. The cations are in one fixed quasi-random arrangement. The search for the tetragonal phase leans against forms in which Hf and Zr lose their eighth bond, so such a form can lie lower. The cell's edges are relaxed and its angles held, but for the monoclinic one. Values in r²SCAN, PBEsol, LDA and HSE06 are each relaxed again in that functional, on its own lattice. Gaps are between the last filled and the first empty level on four k-points that include Γ, after a search for lower electronic states. Optical permittivities and Born charges are by perturbation theory, on k-points that our DFT code refines. The ions' harmonic response, the stiffness and the Berry phases are by finite differences on the k-point (¼, ¼, ¼), and in HSE06 on those four points.", "definitions": "Permittivities are relative and at fixed strain, stiffnesses are at fixed field, and piezoelectric constants are the proper ones. All are those of one domain, with no part from moving walls, hopping defects or a change of phase. Axes 1, 2 and 3 are x, y and z, which lie along or near each cell's a, b and c. In the polar phase a is the long axis, and c points along the polarisation as counted from the fluorite structure. The tetragonal phase has a cell like the fluorite's, and its fourfold axis is that of its largest shift, which is usually a. d33f is along c, with the plane across it clamped. A mean is a third of the trace. The effective polar frequency is that at which one vibration with all the Born charges' strength would give the ions' part of the permittivity. The shifts are means along axis 3, for a field or a strain along it, and linearity is tested only there. Coordinations are Hoppe's effective ones.", "known_errors": ["Mean errors of r²SCAN+rVV10 against measurements at room temperature, with marks that were set beforehand: monoclinic and polar fluorites' static permittivity, 17% on 4 values (mark 25%); bulk yttria-stabilised zirconia's static permittivity, 21% on 4 values (mark 20%) and 44% on 1 change with doping, which misses; doped tetragonal and cubic films' static permittivity, 41% on 6 values (mark 25%), which misses; yttria-stabilised zirconia's optical permittivity, 9% on 1 value (mark 10%).", "For HfO2 and its alloys alone, the sizes were off by these amounts: static permittivity −31 to +145% (8 values).", "For ZrO2 and its alloys alone, the sizes were off by these amounts: static permittivity −11 to +27% (6 values); optical permittivity +9% (1 value).", "Laboratories differ by up to about half on these permittivities. Stiffnesses, piezoelectric constants, strained films and uncompensated vacancies weren't checked against measurements.", "Against denser k-meshes, in one or two doped cells, the semilocal permittivities, stiffnesses and e33 moved by 0.2% at most, and the shears' e by under 2%, but the one k-point splits tetragonal HfO2's two equal principal values by up to 6%.", "In 16 polar cells VASP, along our DFT code's patterns of shifts, differed on average by 2.9% in the ions' part of ε33, 3.7% in e33 and 0.6% in C33.", "In 3 doped hafnias, the standard deviation between two or three quasi-random arrangements was 0 to 2% in the monoclinic phase's mean static permittivity, 1 to 5% in the polar one's, 18 to 39% in the tetragonal one's and 7 to 43% in e33.", "In 5 doped zirconias, the standard deviation between two or three quasi-random arrangements was 0 to 1% in the monoclinic phase's mean static permittivity, 1 to 10% in the polar one's, 2 to 7% in the tetragonal one's and 3 to 32% in e33."], "doubts": ["Some of these results are doubtful; see the notes after them."], "phases": {"polar orthorhombic (Pca2₁)": {"not_found": "It relaxed to a structure nearer to the tetragonal phase. It ended 0.26 Å rms from the pure tetragonal phase, with 0 atoms over 0.7 Å from its sites, and 13% of the way to the monoclinic phase."}, "tetragonal (P4₂/nmc)": {"mean_static_permittivity": {"r²SCAN+rVV10": 41.7, "r²SCAN": 41.6, "PBEsol": 47.3, "LDA": 42.9, "HSE06": 38.8}, "static_permittivity's_principal_values": {"r²SCAN+rVV10": [24.6, 42.1, 58.4], "r²SCAN": [24.6, 44.4, 55.9], "PBEsol": [26.1, 43.7, 72.1], "LDA": [26.2, 43.5, 59.0], "HSE06": [24.5, 42.0, 50.0]}, "mean_optical_permittivity": {"r²SCAN+rVV10": 5.13, "r²SCAN": 5.09, "PBEsol": 5.62, "LDA": 5.66, "HSE06": 4.71}, "Hill_bulk_and_shear_moduli_GPa": {"r²SCAN+rVV10": [178, 44]}, "gap_eV": {"r²SCAN+rVV10": 2.55, "r²SCAN": 2.59, "PBEsol": 2.26, "LDA": 2.21, "HSE06": 3.83}, "lattice_constants_A": {"r²SCAN+rVV10": [5.249, 5.17, 5.139], "r²SCAN": [5.272, 5.181, 5.153], "PBEsol": [5.227, 5.159, 5.127], "LDA": [5.167, 5.119, 5.082], "HSE06": [5.253, 5.166, 5.139]}, "share_of_Hf_and_Zr_with_eight_bonds_of_those_that_vacancies_allow": {"r²SCAN+rVV10": 0.75, "r²SCAN": 0.61, "PBEsol": 0.64, "LDA": 0.89, "HSE06": 0.61}, "what_explains_them_in_r²SCAN+rVV10": {"volume_per_cation_site_A3": 34.86, "density_g_per_cm3": 6.02, "by_element": {"Ba": {"coordination": 7.9, "bond_A": 2.555, "bader_charge_e": 1.55, "mean_born_charge_e": 2.87, "shift_against_O_pm_per_MV_per_cm": 1.58}, "Zr": {"coordination": 6.5, "bond_A": 2.147, "bader_charge_e": 2.69, "mean_born_charge_e": 5.45, "shift_against_O_pm_per_MV_per_cm": 1.64}, "Mo": {"coordination": 4.1, "bond_A": 1.807, "bader_charge_e": 2.81, "mean_born_charge_e": 5.86, "shift_against_O_pm_per_MV_per_cm": 0.93}, "O": {"coordination": 2.9, "bond_A": 2.112, "bader_charge_e": -1.31, "mean_born_charge_e": -2.66}}, "largest_shear_stress_that_the_held_shape_leaves_GPa": 0.2, "anions'_mean_tetragonal_shift_along_a_b_c_A": [0.26, 0.14, 0.06], "effective_polar_frequency_per_cm": 222, "ions'_part_of_the_permittivity_33": {"linear": 38.5, "between fields of ±1 MV/cm": 38.7}}}, "monoclinic (P2₁/c)": {"mean_static_permittivity": {"r²SCAN+rVV10": 24.6, "r²SCAN": 24.9, "PBEsol": 25.7, "LDA": 24.9, "HSE06": 24.0}, "static_permittivity's_principal_values": {"r²SCAN+rVV10": [19.0, 26.7, 28.2], "r²SCAN": [19.5, 26.6, 28.6], "PBEsol": [20.8, 27.0, 29.1], "LDA": [20.4, 25.3, 28.8], "HSE06": [18.9, 25.2, 27.9]}, "mean_optical_permittivity": {"r²SCAN+rVV10": 4.96, "r²SCAN": 4.92, "PBEsol": 5.43, "LDA": 5.57, "HSE06": 4.54}, "Hill_bulk_and_shear_moduli_GPa": {"r²SCAN+rVV10": [158, 63]}, "gap_eV": {"r²SCAN+rVV10": 2.43, "r²SCAN": 2.43, "PBEsol": 2.03, "LDA": 1.7, "HSE06": 3.61}, "lattice_constants_A": {"r²SCAN+rVV10": [5.448, 5.202, 5.181], "r²SCAN": [5.467, 5.219, 5.195], "PBEsol": [5.412, 5.193, 5.199], "LDA": [5.299, 5.126, 5.205], "HSE06": [5.454, 5.21, 5.178]}, "what_explains_them_in_r²SCAN+rVV10": {"angles_deg": [90.0, 90.0, 97.2], "volume_per_cation_site_A3": 36.42, "density_g_per_cm3": 5.764, "by_element": {"Ba": {"coordination": 6.7, "bond_A": 2.512, "bader_charge_e": 1.55, "mean_born_charge_e": 2.93, "shift_against_O_pm_per_MV_per_cm": 1.03}, "Zr": {"coordination": 6.2, "bond_A": 2.129, "bader_charge_e": 2.68, "mean_born_charge_e": 5.37, "shift_against_O_pm_per_MV_per_cm": 0.87}, "Mo": {"coordination": 5.0, "bond_A": 1.881, "bader_charge_e": 2.87, "mean_born_charge_e": 6.55, "shift_against_O_pm_per_MV_per_cm": 0.98}, "O": {"coordination": 3.0, "bond_A": 2.104, "bader_charge_e": -1.31, "mean_born_charge_e": -2.64}}, "largest_shear_stress_that_the_held_shape_leaves_GPa": 2.8, "effective_polar_frequency_per_cm": 301, "ions'_part_of_the_permittivity_33": {"linear": 21.7, "between fields of ±1 MV/cm": 21.8}}}}, "changes": {"from": "ZrO2, stress-free", "the tetragonal phase's mean static permittivity": {"r²SCAN+rVV10": -7.0, "r²SCAN": -15.2, "PBEsol": -4.2, "LDA": 2.7, "HSE06": -13.5, "methods_agree_on_the_sign": "no"}, "the monoclinic phase's mean static permittivity": {"r²SCAN+rVV10": 4.8, "r²SCAN": 4.8, "PBEsol": 5.1, "LDA": 5.4, "HSE06": 4.8, "methods_agree_on_the_sign": "yes"}}, "r²SCAN+rVV10_structure_of_the_tetragonal_phase": {"cell_A": [[10.498, 0.0, 0.0], [0.0, 10.341, 0.0], [0.0, 0.0, 10.277]], "fractional_positions": {"Ba": "0.0042 0.9911 0.0031; 0.5010 0.4982 0.5010", "Zr": "0.9856 0.0105 0.5000; 0.9926 0.2480 0.2451; 0.0090 0.2489 0.7495; 0.9984 0.4878 0.9984; 0.9967 0.5064 0.4971; 0.9918 0.7522 0.2563; 0.0066 0.7408 0.7589; 0.2574 0.9868 0.2398; 0.2482 0.0031 0.7471; 0.2515 0.2420 0.0011; 0.2451 0.2411 0.5018; 0.2424 0.4961 0.7548; 0.2619 0.7385 0.0005; 0.2216 0.7733 0.4990; 0.5081 0.0072 0.0022; 0.4861 0.9985 0.4941; 0.5044 0.2491 0.2482; 0.4931 0.2446 0.7497; 0.5068 0.4999 0.9988; 0.5102 0.7520 0.2466; 0.7435 0.0004 0.2542; 0.7504 0.0084 0.7534; 0.7436 0.2497 0.9991; 0.7447 0.2464 0.5104; 0.7584 0.4998 0.2466; 0.7601 0.4972 0.7458; 0.7528 0.7533 0.9922; 0.7549 0.7530 0.4945", "Mo": "0.2539 0.4848 0.2515; 0.5096 0.7489 0.7490", "O": "0.1543 0.1215 0.1461; 0.0845 0.1646 0.3974; 0.1380 0.1112 0.6241; 0.1305 0.1453 0.8666; 0.1017 0.3531 0.1164; 0.1506 0.4068 0.3691; 0.0984 0.3676 0.6151; 0.1490 0.3820 0.8796; 0.1755 0.5854 0.1337; 0.0966 0.6528 0.3894; 0.1562 0.6220 0.6290; 0.1020 0.6285 0.8922; 0.1339 0.8272 0.1400; 0.1331 0.9075 0.3793; 0.0822 0.8638 0.6160; 0.1689 0.8600 0.8586; 0.3953 0.1413 0.1241; 0.3381 0.0931 0.3880; 0.3889 0.1350 0.6225; 0.3636 0.0931 0.8798; 0.3512 0.3980 0.1305; 0.3736 0.3375 0.3664; 0.3428 0.3700 0.6456; 0.4075 0.3411 0.9009; 0.4205 0.6526 0.1054; 0.3382 0.6020 0.3433; 0.3990 0.6628 0.6530; 0.3485 0.5870 0.8895; 0.3597 0.8959 0.0966; 0.3837 0.8478 0.3660; 0.3344 0.8988 0.6043; 0.4125 0.8390 0.8616; 0.6386 0.1202 0.1142; 0.5894 0.1157 0.3617; 0.6365 0.1070 0.6114; 0.6076 0.1383 0.8697; 0.5981 0.3733 0.1298; 0.6622 0.3606 0.3674; 0.6224 0.3533 0.6523; 0.6576 0.4035 0.8929; 0.6651 0.6128 0.1013; 0.6253 0.6364 0.3478; 0.6601 0.6417 0.6347; 0.5946 0.6460 0.8670; 0.6038 0.8810 0.1396; 0.6352 0.8814 0.3972; 0.5792 0.8743 0.6509; 0.6497 0.8963 0.8941; 0.8700 0.1338 0.1481; 0.8401 0.1175 0.3907; 0.8911 0.1412 0.6313; 0.8504 0.1378 0.8716; 0.8510 0.3797 0.1055; 0.9095 0.3881 0.3550; 0.8501 0.3950 0.5996; 0.9054 0.3819 0.8526; 0.9207 0.6125 0.1372; 0.8567 0.6238 0.3816; 0.9055 0.6339 0.6276; 0.8528 0.6173 0.8835; 0.8431 0.8574 0.1332; 0.8884 0.8774 0.3694; 0.8293 0.9023 0.6026; 0.8797 0.8597 0.8443"}}, "notes_on_the_results": {"doubts": ["In r²SCAN+rVV10, r²SCAN, PBEsol and HSE06 the tetragonal cell has distorted with the cell's own period, and only 61 to 75% of the Hf and Zr that could have eight bonds keep them. That can halve its permittivity.", "In r²SCAN+rVV10, r²SCAN and HSE06 the monoclinic cell lies 25 to 30% of the way from the pure phase to the tetragonal phase, so its permittivity can be far from an undistorted one's."]}, "run_times": ["one phase's search with PET-MAD, and its r²SCAN+rVV10 relaxations in our DFT code, 6 runs (96 atoms): 204 to 721 s each on 8 vCPUs (AMD EPYC, Intel Xeon).", "r²SCAN+rVV10 relaxations and responses to fields and strains, for 2 phases, in our DFT code (96 atoms): 1,795 s on 16 vCPUs (AMD EPYC).", "the phases relaxed again in r²SCAN, in our DFT code, with steps from PET-MAD (96 atoms): 350 s on 8 vCPUs (Intel Xeon).", "r²SCAN relaxations and responses to fields and strains, for 2 phases, in our DFT code (96 atoms): 1,684 s on 16 vCPUs (Intel Xeon).", "the phases relaxed again in PBEsol, in our DFT code, with steps from PET-MAD (96 atoms): 291 s on 8 vCPUs (Intel Xeon).", "PBEsol relaxations and responses to fields and strains, for 2 phases, in our DFT code (96 atoms): 793 s on 16 vCPUs (Intel Xeon).", "the phases relaxed again in LDA, in our DFT code, with steps from PET-MAD (96 atoms): 552 s on 8 vCPUs (Intel Xeon).", "LDA relaxations and responses to fields and strains, for 2 phases, in our DFT code (96 atoms): 463 s on 16 vCPUs (AMD EPYC).", "HSE06 relaxations and responses to fields and strains, for 2 phases, in our DFT code (96 atoms): 8,874 s on 16 vCPUs (AMD EPYC)."]}